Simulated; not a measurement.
{"formula": "SmScO3", "space_group": "Pnma", "property": "relaxed structure and ground state", "method": {"name": "r²SCAN+D3", "program": "our DFT code", "in_general": "The crystal is relaxed with density functional theory in our DFT code, a plane-wave PAW code, using r²SCAN+D3, with spin. That is r²SCAN, a meta-GGA functional, with the D3(BJ) correction for dispersion forces. DFT starts from a learned potential's guess (PET-MAD or PET-OMat) where that lies near the starting structure, and from the starting structure too where the guess goes far. A few collinear magnetic orders are tried wherever a moment survives, and the relaxation keeps the starting symmetry unless such an order lowers it. All this is at 0 K, for perfectly ordered crystals, without zero-point energy, spin–orbit coupling or a Hubbard U. D3 adds an attraction between pairs of atoms, whose strength goes by their elements and their numbers of neighbours. It is used with Becke–Johnson damping and without its three-body term. D4 has one, but its pair terms differ too, since they depend on charges and have other fitted numbers. In the binding between layers, chains or molecules, that difference outweighed the triples in about half of 38 crystals that we compared. For some elements the pairs' strength can change abruptly with the number of neighbours, which put steps of up to 75 meV per atom in the energies of their measured crystals as we scaled the cells. Such steps turned up with Cr, Mn, Fe, Co, Ni, Ge, Mo, Tc, Ru, Pd, In, Sn, W, Re, Tl and Pb, though seldom with some of them.", "caveats": ["Holding 4f in the core leaves false steps in formation energy. Beyond La's own error against measurement, our sesquioxides in plain r²SCAN are bound too weakly by 0.4 eV for each Pr, 0.25 for Nd and 0.1 for Sm, and too strongly by up to 0.1 for Tb to Er and 0.2 for Tm.", "The steps are smaller in alloys. The energy above competing phases mostly cancels these steps. A frozen 4f shell overstates the lanthanides' contraction. In our r²SCAN tests against measured cells, insulators' volumes were typically 2% too large with Pr or Nd and 1 to 2% too small with Dy to Tm, against 0.5% too large with Y, La or Lu.", "Our PAW files hold the 4f electrons of Sm in the core, as those of a trivalent ion, so its 4f moments and levels are left out unless a method treats that shell by name."]}, "notes": ["Sm is calculated as trivalent, with its 4f electrons held in the core, so their moment and levels are left out. Its PAW file is pslibrary's, regenerated by Quantum ESPRESSO 7.5's atomic code with an added f projector that was set by agreement with VASP.", "Holding 4f in the core leaves false steps in formation energy. Beyond La's own error against measurement, our sesquioxides in plain r²SCAN are bound too weakly by 0.4 eV for each Pr, 0.25 for Nd and 0.1 for Sm, and too strongly by up to 0.1 for Tb to Er and 0.2 for Tm. Gd's and Lu's, with 4f in the valence, are 0.15 and 0.2 too weak on that scale. The steps are smaller in alloys. The energy above competing phases mostly cancels these steps. A frozen 4f shell overstates the lanthanides' contraction. In our r²SCAN tests against measured cells, insulators' volumes were typically 2% too large with Pr or Nd and 1 to 2% too small with Dy to Tm, against 0.5% too large with Y, La or Lu."], "values": {"volume_Å3_per_atom": 12.56, "density_g_per_cm3": 6.43, "band_gap_eV": 5.01, "least_direct_gap_eV": 5.01, "magnetic_order_without_4f_moments": "none"}, "structure": {"cell": {"a": 5.759, "b": 7.936, "c": 5.497}, "sites": [["Sm", "4c", 0.0604, 0.25, 0.4827], ["Sc", "4a", 0, 0, 0], ["O", "4c", 0.4546, 0.25, 0.6164], ["O", "8d", 0.197, 0.5609, 0.6949]], "relaxed_in": "r²SCAN+D3", "starting_structure": "a measured one from the Crystallography Open Database", "before_relaxation": {"space_group": "Pnma", "cell": {"a": 5.762, "b": 7.967, "c": 5.534}, "sites": [["Sm", "4c", 0.0569, 0.25, 0.4854], ["Sc", "4a", 0, 0, 0], ["O", "4c", 0.4512, 0.25, 0.6118], ["O", "8d", 0.1944, 0.5606, 0.6986]]}}, "measured": ["Measured at an unlisted temperature: a = 5.762 Å, b = 7.967 Å and c = 5.534 Å (Liferovich and Mitchell, Journal of Solid State Chemistry 177, 2188, 2004; COD 1532830). The relaxed volume is 1.1% smaller. In the measured cell, the relaxed fractional coordinates put every atom within 0.04 Å of its measured place."], "notes_on_the_results": {"notes": ["Relaxed SmScO₃: space group Pnma, 20 atoms in the primitive cell, 12.56 Å³ per atom, 6.43 g/cm³", "Neighbours: Sm has 8 O at 2.29 to 2.84 Å [1 more O at 3.35 Å]. Sc has 6 O (2 at 2.08 and 4 at 2.10 Å) [ScO₆ octahedron]. O1 has 2 Sc at 2.10 Å and 2 Sm at 2.29 and 2.39 Å. O2 has 2 Sc at 2.08 and 2.10 Å (144° apart) and 3 Sm (1 at 2.32, 1 at 2.59 and 1 at 2.84 Å). The shortest Sm–Sc distance is 3.22 Å, Sm–Sm 3.85 Å and Sc–Sc 3.97 Å.", "Formation energy: −3.876 eV per atom, from rhombohedral Sm (space group R-3m), hcp Sc (space group P6_3/mmc, ferromagnetic in r²SCAN+D3, unlike the real metal; the moments lower it by about 40 meV per atom) and O₂ molecules.", "Magnetism: no moments survive from a start with parallel spins. Sm's 4f moment is left out, since its 4f electrons are held in the core.", "Band gap (r²SCAN+D3): 5.01 eV, direct, at Γ."]}, "run_times": {"this_calculation": ["Our DFT code, r²SCAN+D3 single point, 2 runs (20 atoms): 11 s (36 k-points, spin-polarised) and 21 s (150 k-points) on 4 vCPUs (AMD EPYC).", "Our DFT code, r²SCAN+D3 relaxation (20 atoms, 36 k-points, 6 steps): 12 s on 4 vCPUs (AMD EPYC).", "Our DFT code, r²SCAN+D3 single point with band energies (20 atoms, 36 k-points, bands at 70 k-points): 11 s on 16 vCPUs (AMD EPYC).", "Our DFT code, r²SCAN+D3 single point with band energies (20 atoms, 36 k-points, bands at 5 k-points): 8 s on 4 vCPUs (AMD EPYC).", "s-dftd3, D3 dispersion energies at several volumes (20 atoms): 1 s on 4 vCPUs (AMD EPYC).", "Together these used 6.5 vCPU-minutes."]}}